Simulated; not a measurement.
{"formula": "Ti4SbAs2P", "space_group": "P-3m1", "property": "Mössbauer parameters", "of": {"nucleus": "121Sb"}, "method": {"name": "r²SCAN", "program": "dft", "known_error": "In our tests its isomer shifts missed 16 measured ones by 0.5 mm/s on average, and its quadrupole couplings missed 83 measured ones of various elements, three of them Sb's, by 10% in the median."}, "notes": ["The parameters are for atoms at rest. Velocities are for the γ ray of 37.13 keV. The coupling is eQVzz, for the ground level's tabulated quadrupole moment Q of −543 mb (Stone, IAEA, INDC(NDS)-0833, 2021).", "The hyperfine field rests on the calculated magnetic order, leaves out its orbital and dipolar parts, and isn't given as a value. At Sb in Pd₂MnSb it was 15% too large (Phys. Rev. C 13, OSTI 7362589).", "The isomer shift is against InSb, from the density at the nucleus by a straight line that is fitted to the measured shifts of 16 sites. In our tests that line put InSb itself at +0.47 mm/s, and not at zero. How well it ranks similar crystals hasn't been tested.", "Spin–orbit coupling is left out, which can move the gradients at and beside Sb. In our tests it moved some heavy elements' by next to nothing, and Bi's in Bi₂Se₃ by over half.", "The gradients are those of the magnetic state, whose order, uneven filling of the orbitals or slight distortion can give a site a gradient or an asymmetry that the structure's symmetry forbids."], "caution": "The crystal's structure or ground state is in some doubt; see the notes after the results.", "structure": {"cell": {"a": 3.636, "c": 12.542}, "sites": [["Ti", "2d", "1/3", "2/3", 0.1447], ["Ti", "2d", "1/3", "2/3", 0.3974], ["Sb", "1a", 0, 0, 0], ["As", "2d", "1/3", "2/3", 0.7338], ["P", "1b", 0, 0, 0.5]], "relaxed_in": "r²SCAN", "starting_structure": "a calculated one from the Open Quantum Materials Database"}, "values": {"sites": {"Sb": {"isomer_shift_mm_per_s": 1.15, "quadrupole_coupling_mm_per_s": 2.78, "Vzz_1e21_V_per_m2": -6.34, "asymmetry": 0, "Vzz_axis": "along c", "contact_hyperfine_field_T": null}}}, "ground_state": {"method": "r²SCAN", "program": "dft", "energy_above_hull_meV_per_atom": 93, "magnetic_order": "antiferromagnetic"}, "notes_on_the_results": {"notes": ["At Sb the calculation gives a contact hyperfine field of zero.", "By Löwdin's projections, Sb's valence shell holds 1.60 s and 3.86 p electrons, of which the p orbital along the axis of Vzz holds 1.34 electrons, and the two across it 1.26 each on average. These counts move charge from anions to cations, so they compare only between sites with like neighbours, and to about 0.03 electron. In our tests an imbalance of under 0.2 electron followed the gradient poorly. In a few test crystals an s electron was worth about −19 mm/s of shift, and a p electron +1.", "The remaining notes are on the crystal's structure and ground state.", "DFT often gives a metal weak moments that the real one lacks, so this one's may not be real."]}, "run_times": {"this_property": ["r²SCAN single point with electric field gradients, 2 runs (16 atoms, spin-polarised): 39 s (900 k-points) and 41 s (392 k-points) on 16 vCPUs.", "r²SCAN single point (16 atoms, 392 k-points, spin-polarised): 39 s on 16 vCPUs (AMD EPYC).", "Together these used 32 vCPU-minutes."]}}